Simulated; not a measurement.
{"material": "amorphous SiO₂/largely crystalline HfO₂ with an oxide layer of 75% Zr and 25% Mg", "family": "dipole layers between amorphous silica and largely crystalline hafnia", "design": {"dopant": "Mg", "codopant": "Zr", "share": 75}, "added_cations_1e14_per_cm2": {"Mg": 1.81, "Zr": 5.44}, "method": "Learned potentials made this structure. NEP89 quenched the two films, and PET-MAD relaxed them, and then, with every mass set to 25 u, melted the middle of the stack at 5000 K, held it at 3200 K for 4.5 ps, cooled it to 1400 K in 9 ps and then to 100 K, and relaxed it. r²SCAN at 500 eV (PAW, Γ point, dipole correction) then relaxed it for up to 12 steps, towards 0.12 eV/Å. Atoms tagged 0 stayed where the potentials put them, and those tagged 2 moved as one body. The undoped stacks' and crystalline oxides' values were calculated beforehand in the DFT code, with the same PAW files. A threshold shift is the vacuum step of a blank, which is the same stack with a layer of HfO₂, less this stack's.", "check_against_measurements": "This method missed its check: for six elements, differences between mean shifts were 0.32 V off, where 0.25 was allowed and predicting no change gives 0.44. That supports a large change's direction, and not its size. The other quantities are unchecked. No measured shift was compared for Zr.", "limits": "There is no silicon channel, gate metal or fixed charge, and the layer was put at the interface by hand. The potentials have no explicit long-range electrostatics. PET-MAD's energies favour large dipoles more than r²SCAN's do, so it probably exaggerates differences between layers. The slab's free faces can set its gap. The melt's height is fixed by an assumed volume for each oxide, which the added thickness mostly repeats.", "note": "This is one small glass. Its step scatters from glass to glass by 0.6 to 1.2 V, depending on the layer, so only the mean of many is a prediction. A state's shares are as the DFT code divides it among the atoms, and another division would give other shares.", "zero_of_the_shifts": "The blank only adds HfO₂ to HfO₂, which should shift nothing, yet its vacuum step lies 0.26 ± 0.05 V from that of the stack with no layer, for an unknown cause. So the zero of these shifts is unsure by about that much, and those from the blank were mostly more negative than the measured ones. This layer's mean shift is negative from the blank and positive from the stack with no layer, so the calculation doesn't show which way it moves a threshold.", "threshold_shift_of_all_cells_V": {"mean": -0.092, "standard_error": 0.061, "cells": 128, "mean_from_the_stack_with_no_layer": 0.173}, "r2SCAN": {"vacuum_step_hafnia_less_silica_eV": -1.574, "slab_gap_eV": 3.488, "highest_filled_state_shares": {"O": 0.93, "Si": 0.01, "Hf": 0.0, "Zr": 0.04, "Mg": 0.01}, "lowest_empty_state_shares": {"O": 0.35, "Si": 0.0, "Hf": 0.26, "Zr": 0.39, "Mg": 0.0}, "threshold_shift_V": 0.081, "largest_force_left_eV_per_angstrom": 0.707, "dopants": {"Mg": {"effective_coordination_number": 4.23, "oxygen_bond_angstrom": 2.047, "share_of_its_oxygens_on_Si": 0.75, "share_of_its_oxygens_on_Hf": 0.12}, "Zr": {"effective_coordination_number": 4.98, "oxygen_bond_angstrom": 2.073, "share_of_its_oxygens_on_Si": 0.48, "share_of_its_oxygens_on_Hf": 0.55}}, "Si_O_Si_bridges": 40, "oxygens_on_one_Si": 16, "O_O_bonds": 0}, "HSE06_on_that_structure": {"vacuum_step_hafnia_less_silica_eV": -1.688, "slab_gap_eV": 4.601}, "structure_from_the_learned_potentials": {"cell_angstrom": [10.5, 10.5, 29.0], "elements": "O Si Si O O Si Si O O Si O O Si O O O O O Si O O O O O O O O O Si O O Si O O O Si Si O O O Si O O O Si O O Si O O Si Si Si O Si O O O O Si O O Si Si Si O Si Si O O O O Hf Hf O Hf Hf O O O Hf Hf O O O O O O O O O O Hf O O O Hf Hf Hf O O O O O O Hf O Hf O O O O O O O O O Hf Hf Hf O O O Hf O O O Hf O O Hf Hf Hf O O Hf O O Hf O O Hf O Hf Zr O O O O O O Zr O O Mg O O Zr O Zr Zr O Zr Mg O O", "tags": "1000101111101001001100001010101011101111000010000101110001101010001001101211121122121222121222211212211122211212112222212111111212112122221111221111111111111111111111", "positions_angstrom": [[10.077, 0.114, 9.876], [2.773, 7.508, 6.15], [5.548, 6.995, 6.954], [3.584, 1.217, 7.895], [2.44, 2.32, 9.993], [3.217, 6.475, 8.66], [10.311, 4.791, 10.666], [0.715, 4.5, 14.121], [3.87, 0.055, 10.242], [3.773, 10.234, 11.821], [7.947, 2.392, 9.603], [2.497, 7.604, 7.749], [5.677, 0.799, 13.922], [8.548, 8.969, 5.992], [0.393, 4.509, 6.728], [0.785, 9.832, 13.623], [6.854, 7.806, 7.466], [10.115, 5.268, 9.091], [3.735, 1.458, 9.473], [6.801, 4.835, 14.021], [9.142, 8.653, 8.562], [6.147, 5.694, 6.192], [2.276, 0.732, 5.762], [8.913, 0.657, 7.529], [1.424, 4.734, 10.949], [10.33, 0.14, 5.384], [3.131, 8.779, 11.873], [8.212, 4.478, 7.436], [1.62, 0.711, 13.658], [4.796, 1.503, 5.612], [9.974, 3.215, 10.778], [2.027, 4.667, 6.682], [2.954, 6.89, 10.179], [8.7, 0.994, 11.76], [5.088, 2.248, 9.895], [0.05, 9.358, 8.982], [5.332, 3.854, 9.665], [7.296, 0.796, 14.206], [5.193, 10.428, 12.635], [6.884, 8.095, 15.966], [6.69, 4.342, 6.893], [7.545, 0.778, 5.268], [4.416, 7.71, 5.998], [2.776, 3.269, 6.272], [8.734, 10.214, 10.711], [5.593, 3.934, 8.035], [2.401, 5.958, 5.714], [9.656, 5.201, 7.544], [9.346, 6.672, 6.933], [0.351, 1.77, 13.593], [8.824, 0.057, 5.997], [2.693, 3.7, 10.819], [2.041, 7.848, 11.101], [0.959, 8.507, 10.036], [1.202, 10.078, 6.09], [2.55, 5.073, 8.17], [4.798, 6.534, 8.314], [1.246, 7.088, 12.274], [3.874, 4.489, 10.016], [6.364, 1.635, 6.025], [6.21, 4.464, 10.85], [6.475, 1.238, 7.608], [8.566, 2.539, 11.136], [3.366, 1.736, 6.379], [7.773, 1.135, 8.591], [0.888, 9.844, 7.68], [8.403, 7.704, 15.457], [8.456, 7.984, 7.258], [6.737, 3.186, 5.78], [8.856, 6.252, 14.929], [7.501, 10.41, 9.675], [1.851, 8.677, 5.496], [4.158, 2.175, 15.765], [4.52, 2.172, 23.306], [2.315, 1.338, 15.028], [9.772, 3.779, 18.539], [2.902, 8.937, 18.649], [2.769, 1.024, 23.73], [5.105, 2.363, 13.879], [9.796, 5.081, 20.12], [2.767, 10.09, 22.202], [6.273, 10.088, 22.201], [4.109, 5.715, 13.298], [4.52, 3.425, 21.724], [8.942, 9.031, 11.737], [6.272, 8.715, 23.671], [9.77, 8.714, 23.682], [8.031, 8.677, 21.719], [4.158, 2.24, 17.804], [2.768, 6.276, 23.731], [6.259, 10.487, 20.1], [4.52, 0.7, 21.915], [9.768, 4.834, 22.207], [8.02, 5.953, 21.911], [6.271, 1.023, 23.729], [2.819, 10.323, 20.122], [8.078, 6.406, 19.734], [4.52, 7.423, 23.303], [0.808, 2.974, 15.239], [1.012, 8.677, 21.719], [8.022, 3.427, 21.722], [2.68, 2.285, 19.749], [4.478, 10.192, 18.113], [4.548, 7.678, 18.198], [1.019, 0.704, 21.914], [2.766, 4.836, 22.209], [4.518, 5.95, 21.916], [1.065, 6.401, 19.63], [7.588, 0.103, 17.733], [6.271, 3.465, 23.677], [1.307, 7.766, 18.076], [8.022, 0.704, 21.911], [6.196, 2.43, 19.522], [7.214, 7.933, 18.898], [1.019, 3.426, 21.727], [2.766, 8.716, 23.671], [6.27, 6.275, 23.729], [8.022, 2.17, 23.304], [6.27, 4.837, 22.206], [6.322, 3.812, 18.096], [4.521, 8.675, 21.719], [6.166, 2.894, 16.34], [4.524, 4.829, 18.157], [7.923, 1.103, 19.562], [6.254, 5.434, 20.091], [0.945, 5.011, 18.154], [2.757, 5.014, 19.998], [8.021, 7.423, 23.302], [3.188, 3.555, 12.327], [9.766, 3.463, 23.68], [0.982, 1.201, 19.581], [4.516, 1.134, 19.554], [1.016, 7.424, 23.303], [9.824, 7.518, 19.651], [9.767, 6.271, 23.731], [9.77, 10.085, 22.204], [9.77, 1.02, 23.732], [1.017, 5.951, 21.915], [4.417, 6.242, 19.628], [2.649, 3.59, 16.158], [1.223, 10.272, 18.157], [2.657, 3.701, 18.24], [2.77, 3.465, 23.682], [1.019, 2.17, 23.309], [7.961, 1.606, 16.109], [9.488, 0.5, 15.62], [8.847, 8.588, 14.166], [9.757, 2.295, 19.908], [9.216, 3.219, 15.503], [7.958, 3.234, 12.422], [9.642, 10.315, 19.871], [10.112, 8.966, 18.251], [8.03, 5.043, 18.207], [2.8, 7.479, 20.059], [9.836, 7.472, 12.573], [9.5, 5.58, 11.86], [8.209, 2.527, 17.979], [8.694, 4.576, 13.812], [0.817, 2.518, 17.859], [5.283, 4.364, 12.782], [9.342, 10.467, 13.676], [9.304, 8.131, 16.738], [6.201, 8.978, 17.61], [2.178, 5.371, 13.006], [2.734, 0.759, 12.517], [5.023, 0.354, 15.366]]}, "structure_after_r2SCAN": {"cell_angstrom": [10.5, 10.5, 29.0], "elements": "O Si Si O O Si Si O O Si O O Si O O O O O Si O O O O O O O O O Si O O Si O O O Si Si O O O Si O O O Si O O Si O O Si Si Si O Si O O O O Si O O Si Si Si O Si Si O O O O Hf Hf O Hf Hf O O O Hf Hf O O O O O O O O O O Hf O O O Hf Hf Hf O O O O O O Hf O Hf O O O O O O O O O Hf Hf Hf O O O Hf O O O Hf O O Hf Hf Hf O O Hf O O Hf O O Hf O Hf Zr O O O O O O Zr O O Mg O O Zr O Zr Zr O Zr Mg O O", "tags": "1000101111101001001100001010101011101111000010000101110001101010001001101211121122121222121222211212211122211212112222212111111212112122221111221111111111111111111111", "positions_angstrom": [[10.048, 0.094, 9.889], [2.773, 7.508, 6.15], [5.548, 6.995, 6.954], [3.584, 1.217, 7.895], [2.409, 2.334, 9.968], [3.217, 6.475, 8.66], [10.286, 4.794, 10.618], [0.258, 4.602, 13.978], [3.751, 0.024, 10.211], [3.712, 10.16, 11.778], [7.907, 2.428, 9.556], [2.497, 7.604, 7.749], [5.523, 0.905, 13.76], [8.548, 8.969, 5.992], [0.393, 4.509, 6.728], [0.48, 9.888, 13.636], [6.854, 7.806, 7.466], [10.115, 5.268, 9.091], [3.69, 1.443, 9.466], [6.591, 4.781, 13.877], [9.142, 8.653, 8.562], [6.147, 5.694, 6.192], [2.276, 0.732, 5.762], [8.913, 0.657, 7.529], [1.385, 4.773, 10.9], [10.33, 0.14, 5.384], [3.133, 8.687, 11.863], [8.212, 4.478, 7.436], [1.495, 0.651, 13.615], [4.796, 1.503, 5.612], [9.981, 3.21, 10.664], [2.027, 4.667, 6.682], [2.926, 6.835, 10.181], [8.59, 1.04, 11.621], [5.056, 2.2, 9.892], [0.05, 9.358, 8.982], [5.355, 3.797, 9.672], [7.097, 1.3, 13.937], [5.15, 10.426, 12.522], [6.236, 8.292, 15.487], [6.69, 4.342, 6.893], [7.545, 0.778, 5.268], [4.416, 7.71, 5.998], [2.776, 3.269, 6.272], [8.669, 10.174, 10.664], [5.593, 3.934, 8.035], [2.401, 5.958, 5.714], [9.656, 5.201, 7.544], [9.346, 6.672, 6.933], [0.43, 1.875, 13.314], [8.824, 0.057, 5.997], [2.606, 3.692, 10.831], [2.01, 7.798, 11.093], [0.962, 8.505, 10.031], [1.202, 10.078, 6.09], [2.55, 5.073, 8.17], [4.798, 6.534, 8.314], [1.162, 7.087, 12.256], [3.919, 4.444, 10.183], [6.364, 1.635, 6.025], [6.274, 4.353, 10.853], [6.475, 1.238, 7.608], [8.557, 2.601, 11.063], [3.366, 1.736, 6.379], [7.773, 1.135, 8.591], [0.888, 9.844, 7.68], [7.806, 8.106, 15.068], [8.456, 7.984, 7.258], [6.737, 3.186, 5.78], [8.459, 6.943, 14.111], [7.456, 10.4, 9.626], [1.851, 8.677, 5.496], [3.801, 2.093, 15.714], [3.94, 2.702, 22.679], [2.094, 1.104, 15.07], [9.201, 4.359, 17.811], [2.204, 9.596, 17.94], [2.189, 1.554, 23.103], [4.672, 2.312, 13.781], [9.227, 5.63, 19.452], [2.187, 10.619, 21.575], [5.693, 10.618, 21.574], [3.908, 5.78, 13.18], [3.94, 3.955, 21.097], [8.821, 9.008, 11.693], [5.692, 9.245, 23.044], [9.19, 9.244, 23.055], [7.451, 9.207, 21.092], [3.898, 3.091, 17.585], [2.188, 6.806, 23.104], [5.657, 10.951, 19.447], [3.94, 1.23, 21.288], [9.188, 5.364, 21.58], [7.44, 6.483, 21.284], [5.691, 1.553, 23.102], [2.254, 10.87, 19.506], [7.452, 6.928, 19.054], [3.94, 7.952, 22.676], [0.426, 2.99, 15.077], [0.432, 9.206, 21.092], [7.442, 3.957, 21.095], [2.094, 2.86, 19.178], [3.781, 11.056, 17.386], [3.827, 8.437, 17.404], [0.439, 1.234, 21.286], [2.187, 5.366, 21.582], [3.939, 6.48, 21.289], [0.472, 7.0, 18.997], [7.358, 0.501, 17.233], [5.692, 3.994, 23.05], [0.611, 8.396, 17.486], [7.442, 1.233, 21.284], [5.699, 2.93, 19.221], [6.208, 8.296, 18.384], [0.439, 3.955, 21.1], [2.186, 9.246, 23.044], [5.69, 6.805, 23.102], [7.442, 2.7, 22.677], [5.69, 5.367, 21.579], [5.677, 4.265, 17.707], [3.941, 9.205, 21.092], [5.701, 3.136, 15.988], [3.962, 5.569, 17.49], [7.388, 1.618, 19.068], [5.654, 5.83, 19.47], [0.452, 5.589, 17.546], [2.26, 5.654, 19.394], [7.442, 7.952, 22.675], [2.949, 3.54, 12.376], [9.186, 3.992, 23.053], [0.406, 1.784, 19.034], [3.973, 1.724, 19.125], [0.436, 7.953, 22.676], [9.167, 8.1, 19.105], [9.187, 6.801, 23.104], [9.19, 10.614, 21.577], [9.19, 1.549, 23.105], [0.438, 6.481, 21.288], [3.924, 6.956, 18.917], [2.333, 3.634, 15.678], [0.508, 10.876, 17.598], [2.165, 4.31, 17.721], [2.19, 3.995, 23.055], [0.439, 2.7, 22.682], [7.552, 2.189, 15.77], [9.413, 1.404, 15.34], [8.189, 9.444, 14.275], [9.234, 2.864, 19.255], [8.874, 3.864, 15.566], [8.185, 3.274, 12.456], [9.095, 10.849, 19.408], [9.383, 9.555, 17.707], [7.417, 5.565, 17.573], [2.234, 8.1, 19.325], [9.748, 7.507, 12.465], [9.412, 5.638, 11.702], [7.548, 3.077, 17.623], [8.526, 4.907, 13.6], [0.353, 3.084, 17.286], [5.008, 4.386, 12.688], [9.188, 10.89, 13.556], [8.581, 8.216, 16.482], [5.512, 9.506, 16.886], [1.962, 5.342, 13.016], [2.655, 0.615, 12.527], [5.073, 0.317, 15.238]]}, "run_times": ["melt and quench of 2 cells with the learned potential PET-MAD, 64 runs (166 atoms): 2,265 to 5,915 s each on 4 vCPUs (AMD EPYC, Intel Xeon).", "r²SCAN relaxation, 128 runs (166 atoms): 116 to 1,186 s each on 16 vCPUs (AMD EPYC, Intel Xeon).", "HSE06 single point, 4 runs (166 atoms): 663 to 795 s each on 16 vCPUs (AMD EPYC, Intel Xeon)."]}